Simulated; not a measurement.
{"formula": "In3AsS2", "space_group": "Immm", "property": "plasma frequency and Fermi velocity", "method": {"name": "r²SCAN", "program": "The DFT code and BoltzTraP2 26.3.1", "known_error": "In our tests on 28 metals, its plasma frequencies missed the measured ones by 13% in the median and were mostly too high, most of all in the magnets Fe and FeSn, at 1.7 and 2.6 times the measured."}, "notes": ["BoltzTraP2 interpolated the bands from 249 irreducible k-points. The sums over the Fermi surface are at 300 K, without spin–orbit coupling. The plasma frequency is Drude's, unscreened. All electrons are taken to have one mean free path λ, which isn't calculated. Correlations that make electrons heavier are left out."], "structure": {"cell": {"a": 3.971, "b": 5.615, "c": 12.091}, "sites": [["In", "2a", 0, 0, 0], ["In", "4i", 0, 0, 0.3354], ["As", "2d", 0.5, 0, 0.5], ["S", "4j", 0.5, 0, 0.1785]], "relaxed_in": "r²SCAN", "starting_structure": "a calculated one from the Alexandria database"}, "values": {"plasma_frequency_eV": 5.19, "rms_fermi_velocity_1e5_m_per_s": 9.49, "resistivity_times_mean_free_path_1e-16_ohm_m2": 18.0, "lowest_plasma_frequency_eV": 4.34, "highest_plasma_frequency_eV": 6.37, "resistivity_times_mean_free_path_along_best_axis_1e-16_ohm_m2": 12.3, "resistivity_times_mean_free_path_along_worst_axis_1e-16_ohm_m2": 25.5}, "ground_state": {"method": "r²SCAN", "program": "dft", "energy_above_hull_meV_per_atom": 109, "magnetic_order": "none"}, "notes_on_the_results": {"notes": ["The plasma frequency is 6.37 eV along b, 4.64 along a and 4.34 along c, with a root mean square of 5.19. On their own k-mesh, these sums have 0.26 states per eV and atom at the Fermi level.", "The resistivity times λ is 12.3 × 10⁻¹⁶ Ω m² along b, 22.0 along a and 25.5 along c, with a harmonic mean of 18.0."]}, "run_times": {"this_property": ["r²SCAN single point with band energies (6 atoms, 320 k-points, bands at 98 k-points): 13 s on 4 vCPUs (AMD EPYC).", "r²SCAN single point with band energies, 2 runs (6 atoms, 320 k-points): 9 s (bands at 249 k-points) and 12 s (bands at 320 k-points) on 16 vCPUs (AMD EPYC).", "BoltzTraP2, band interpolation and Boltzmann transport, 2 runs (6 atoms, 3 bands): 11 s (98 irreducible k-points) and 11 s (249 irreducible k-points) on 4 vCPUs (AMD EPYC).", "Together these used 7.9 vCPU-minutes."]}}